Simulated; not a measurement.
{"formula": "Ba5Ag2N2", "space_group": "C2/m", "property": "electric field gradients and quadrupole couplings", "method": {"name": "r²SCAN+rVV10", "program": "dft", "known_error": "In our tests on 74 crystals, 83 quadrupole couplings of various elements lay typically 10% from the measured ones, and within 25% four times in five, though small ones can be far off."}, "notes": ["The gradients are for atoms at rest. Vzz is the tensor's principal value of largest size. A coupling is the size of eQVzz/h, for the isotope's tabulated quadrupole moment Q (Stone, IAEA, INDC(NDS)-0833, 2021). A site's number counts its element's sites in the structure's order."], "caution": "Some of these results are doubtful; see the notes after them.", "values": {"sites": {"Ba1": {"Vzz_1e21_V_per_m2": -25.6, "asymmetry": 0.08, "isotope": "137Ba", "quadrupole_coupling_size_MHz": 146, "highest_NQR_line_MHz": 73.1}, "Ba2": {"Vzz_1e21_V_per_m2": -16.6, "asymmetry": 0.35, "isotope": "137Ba", "quadrupole_coupling_size_MHz": 94.8, "highest_NQR_line_MHz": 48.4}, "Ba3": {"Vzz_1e21_V_per_m2": -15.7, "asymmetry": 0.42, "isotope": "137Ba", "quadrupole_coupling_size_MHz": 89.4, "highest_NQR_line_MHz": 46.0}, "Ag": {"Vzz_1e21_V_per_m2": -4.74, "asymmetry": 0.03}, "N": {"Vzz_1e21_V_per_m2": 0.61, "asymmetry": 0.57, "Vzz_axis": "along b", "isotope": "14N", "quadrupole_coupling_size_MHz": 0.301, "highest_NQR_line_MHz": 0.269}}}, "structure": {"cell": {"a": 16.941, "b": 4.797, "c": 7.732, "beta": 95.14}, "sites": [["Ba", "2a", 0, 0, 0], ["Ba", "4i", 0.1265, 0, 0.6025], ["Ba", "4i", 0.3212, 0, 0.9323], ["Ag", "4i", 0.4804, 0, 0.668], ["N", "4i", 0.159, 0, 0.9127]], "relaxed_in": "r²SCAN+rVV10", "starting_structure": "a calculated one from the Alexandria database"}, "ground_state": {"method": "r²SCAN+rVV10", "program": "dft", "energy_above_hull_meV_per_atom": 84, "magnetic_order": "none"}, "notes_on_the_results": {"notes": ["By Löwdin's projections, N's p orbital along the axis of Vzz holds 1.36 electrons, and the two across it 1.38 each on average. These counts move charge from anions to cations, so they compare only between sites with like neighbours, and to about 0.03 electron. In our tests an imbalance of under 0.2 electron followed the gradient poorly.", "At Ba1, Ba2, Ba3 and Ag, a coarser mesh of k-points may change the gradient by up to a quarter, or by 0.04 × 10²¹ V/m² where it is small."]}, "run_times": {"this_property": ["r²SCAN+rVV10 single point with electric field gradients, 2 runs (9 atoms): 25 s (648 k-points) and 38 s (1,440 k-points) on 16 vCPUs (AMD EPYC).", "r²SCAN+rVV10 single point (9 atoms, 288 k-points): 18 s on 16 vCPUs (AMD EPYC).", "Together these used 22 vCPU-minutes."]}}